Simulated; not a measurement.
{"step": "C2H5* → CH3* + CH2*", "face": "TiSi(210)", "about": "Part of a network of reactions for the thermal atomic layer deposition of TiSi on itself. The slab was cut from the crystal at rev-vdW-DF2's lattice (a = 6.520, b = 3.632, c = 4.994 Å), and is 8.2 Å thick, with its lowest 56% of atoms held and Si outermost. In rev-vdW-DF2 it had the lowest surface energy of 38 endings of 9 low-index faces that aren't polar, each in its smallest cell, at chemical potentials midway between those of the film's equilibria with its two neighbouring solids. In rev-vdW-DF2's tests of this slab with Cl, CO and an adatom, a finer k-mesh than the energies' moved an energy of adsorption by up to 0.005 eV (0.3%), a wider cell (where the site was the same) by 0.006 eV (0.4%), and more held layers by 0.03 eV (1.6%), where the percentages are of those energies' mean size.", "method": "Plane-wave PAW DFT in our DFT code. rev-vdW-DF2 made the structures and vibrations, from starts that learned potentials proposed, and r²SCAN+rVV10, optB88-vdW and RPBE are single points on those structures. optB88-vdW is close kin to rev-vdW-DF2, so their agreement shows little, and RPBE has no dispersion, so it binds large fragments too weakly. A star marks what is adsorbed. Each fragment is alone in its cell on a clean face, where a film that grows is crowded and rough. Energies are electronic, with no zero-point energy unless they say so. The slab is Ti32Si32, with its lowest 36 atoms held, in a cell of 0.97 nm² by 25 Å, with a dipole correction. Its k-mesh is 2×2 shifted for structures and 3×3 shifted for energies, which are extrapolated from a Gaussian smearing of 0.2 eV. Each energy had a search for lower electronic states. rev-vdW-DF2's also tested for a magnet, and the other methods have spin only where it found one. Wavenumbers are with the slab held still, so by the reduced mass the stretch of a bond to one of its atoms is too low, by up to about half where that atom is much the lighter. Reactants and products are each at their lowest found, and apart, from runs that aren't among those timed here. Atoms count as bonded within 1.22 times the sum of their covalent radii plus 0.1 Å, and hollows of different stacking aren't told apart.", "search": "The learned potential PET-MAD began 18 scans and 40 guesses with the bonds half made, and refined the lowest, which it also tried at 24 other places. Another learned potential climbed from 32 copies of the lowest tops. DFT tried 3 of the lowest paths, and a lower one may exist. Moves between sites and conformers are taken to be faster than the step. One calculator jumped between all these structures, which is the likely cause of any warning on its trajectory's energy.", "known_errors": ["Against 15 barriers of small molecules on Ru, Rh, Ir and NiAl, derived from measurements (three are those of functionals that match molecular beams, one of them RPBE), the mean absolute error was 0.41 eV (46% of the mean size) in rev-vdW-DF2, 0.50 (55%) in r²SCAN+rVV10, 0.35 (39%) in optB88-vdW and 0.16 (18%) in RPBE. On average rev-vdW-DF2 put the 7 from the gas 0.56 eV (77%) too low, the 5 splittings on the surface 0.29 eV (31%) too low and the 3 recombinations 0.28 eV (22%) too high. In rev-vdW-DF2, 29 differences between them of over 0.2 eV (0.87 on average) were 58% off, and 86% had the right sign. So rev-vdW-DF2 missed our pass mark (0.2 eV and 25%, with differences under 50% off and 85% right in sign). RPBE met it. Trends between faces are barely tested. No measured case had a halogen, a precursor or a large ligand, or was on Mo or a silicide.", "A random 162 steps were searched again on PET-MAD alone, about three times as hard and from another seed. In rev-vdW-DF2 its top was over 0.1 eV lower (about 14% of a typical barrier) in 24, and that much higher in 11. Only 10 of the lower ones were converged saddles that lead to the products, and those were at most 0.5 eV lower.", "As a test of the program alone, VASP made r²SCAN+rVV10 single points on the same structures for 1099 steps of smaller fragments without spin. Its barriers differed from our DFT code's by a mean 0.004 eV (0.6% of their mean size), and by at most 0.03."], "outcome": "The top is a saddle that was converged on DFT's forces, with a negative curvature along its mode. DFT relaxations from its two sides gave the structures before and after it. Those could stop at 0.05 eV/Å, so either may be a shelf and no true minimum.", "top_above_the_reactants_eV": {"rev-vdW-DF2": 1.43, "r²SCAN+rVV10": 1.51, "optB88-vdW": 1.45, "RPBE": 1.65, "range": "0.22 eV, 15% of their mean size (0.08 eV without RPBE)"}, "reaction_energy_eV": {"rev-vdW-DF2": -0.02, "r²SCAN+rVV10": -0.04, "optB88-vdW": 0.04, "RPBE": 0.34, "range": "0.38 eV, 345% of their mean size (0.08 eV without RPBE)", "signs": "differ"}, "rates": {"about": "By transition-state theory, at kT/h over the highest in free energy of the top and the two sides, with no tunnelling, diffusion or count of equivalent paths. Where two fragments meet, a constant is per site, and is to be multiplied by both coverages. The adsorbate's atoms vibrate harmonically on a rigid slab, with imaginary modes and those under 50 cm⁻¹ raised to that, which understates the entropy of what is loosely bound.", "°C": [200, 300, 400], "forward": {"rev-vdW-DF2_zero_point_change_to_the_top_eV": -0.15, "rev-vdW-DF2_prefactor_over_the_top_at_300_°C_per_s": "4.4e+12", "log10_rate_constant_per_s": {"rev-vdW-DF2": [-1.1, 1.4, 3.1], "r²SCAN+rVV10": [-2.0, 0.6, 2.5], "optB88-vdW": [-1.3, 1.2, 3.0], "RPBE": [-3.4, -0.5, 1.5], "range": [2.3, 1.9, 1.6], "range_without_RPBE": [0.9, 0.8, 0.6]}}, "backward": {"rev-vdW-DF2_zero_point_change_to_the_top_eV": 0.0, "rev-vdW-DF2_prefactor_over_the_top_at_300_°C_per_s": "2.5e+13", "log10_rate_constant_per_s": {"rev-vdW-DF2": [-2.0, 0.7, 2.6], "r²SCAN+rVV10": [-3.2, -0.2, 1.8], "optB88-vdW": [-1.6, 1.0, 2.9], "RPBE": [-0.6, 1.9, 3.7], "range": [2.6, 2.1, 1.9], "range_without_RPBE": [1.6, 1.2, 1.1]}}}, "in_rev-vdW-DF2": {"apart": {"C2H5*": "C to 1 Si and 1 Ti; H to 1 Ti", "CH2*": "C to 1 Si and 2 Ti", "CH3*": "C to 1 Si and 2 Ti; H to 1 Ti"}, "along_the_path": {"before": {"eV_against_the_top_on_the_structures_mesh": -1.26, "parting_C1–C4_Å": 1.53, "bonded": "C to 1 Si and 1 Ti; C to 1 Ti; H to 1 Ti"}, "top": {"eV_against_the_top_on_the_structures_mesh": 0.0, "parting_C1–C4_Å": 2.25, "bonded": "C to 1 Si and 2 Ti; H to 1 Ti; C to 1 Ti"}, "after": {"eV_against_the_top_on_the_structures_mesh": -0.8, "parting_C1–C4_Å": 3.06, "bonded": "C to 1 Si and 2 Ti; C to 2 Ti"}}, "at_the_top": {"bonds_to_the_slab_Å": {"C1–Si(s)": [1.9], "C1–Ti(s)": [2.31, 2.37], "H2–Ti(s)": [1.98], "C4–Ti(s)": [2.27]}, "own_bonds_Å": {"C1–H2": 1.13, "C1–H3": 1.1, "C4–H5": 1.09, "C4–H6": 1.1, "C4–H7": 1.1}, "bader_charge_e": -1.19, "bader_charges_e": {"C1": -0.98, "H2": -0.0, "H3": 0.07, "C4": -0.32, "H5": 0.02, "H6": 0.01, "H7": 0.01}, "work_function_eV": {"clean": 4.59, "with_it": 4.19}, "d_band_centre_of_the_bonded_atoms_when_clean_eV": 1.05, "largest_move_of_a_slab_atom_Å": 0.29, "wavenumbers_cm-1": "427i 101 160 226 278 302 456 558 573 664 800 949 1076 1359 1384 1473 2568 2895 3002 3019 3063", "structure_Å": "C1 0.00 0.00 1.08; H2 -0.90 0.69 1.16; H3 0.03 -0.45 2.08; C4 1.59 1.22 2.09; H5 0.74 1.59 2.69; H6 2.10 0.40 2.60; H7 2.28 2.06 1.93; Ti(s) -1.17 0.63 -0.81; Ti(s) 1.85 0.84 -0.13; Si(s) 0.33 -1.42 -0.14"}}, "run_times": ["a search for a fragment's poses with the learned potential PET-MAD (71 atoms): 100 s on 16 vCPUs (AMD EPYC).", "a search for a step's saddles with the learned potential PET-MAD (71 atoms): 778 s on 16 vCPUs (AMD EPYC).", "rev-vdW-DF2 search for a saddle and its ends in our DFT code, with the learned potential PET-MAD choosing the steps (71 atoms): 1,618 s on 16 vCPUs (Intel Xeon).", "rev-vdW-DF2 relaxation of a slab in our DFT code (64 atoms): 52 s on 16 vCPUs (Intel Xeon).", "rev-vdW-DF2 single point on a slab in our DFT code, with a search for lower electronic states, 3 runs (64 to 71 atoms): 60 to 227 s each on 16 vCPUs (AMD EPYC, Intel Xeon).", "r²SCAN+rVV10 single point on a slab in our DFT code, with a search for lower electronic states, 2 runs (64 to 71 atoms): 91 to 346 s each on 16 vCPUs (AMD EPYC, Intel Xeon).", "optB88-vdW single point on a slab in our DFT code, with a search for lower electronic states, 2 runs (64 to 71 atoms): 29 to 72 s each on 16 vCPUs (AMD EPYC, Intel Xeon).", "RPBE single point on a slab in our DFT code, with a search for lower electronic states, 2 runs (64 to 71 atoms): 30 to 32 s each on 16 vCPUs (AMD EPYC, Intel Xeon).", "searches for saddles and their ends with a learned potential, and not DFT (71 atoms): 40 s on one shared H100.", "rev-vdW-DF2 force constants of an adsorbate by finite differences in our DFT code, 2 runs (71 atoms): 306 to 447 s each on 16 vCPUs (AMD EPYC, Intel Xeon)."]}